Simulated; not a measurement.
{"formula": "MgHg3Se4", "space_group": "P-43m", "property": "point defect", "of": {"defect": "Hg on Mg's site"}, "method": {"name": "DD-RSH-CAM supercell at one k-point, with the atoms held where r²SCAN+rVV10 left them after a search in PBEsol, and corrected for its size", "program": "VASP 6.6.1, with our DFT code for the band gap and the permittivities, and pydefect 0.10.1 for the correction"}, "notes": ["Those differ slightly, which adds to the error of any difference between the runs, and can by itself fail a check.", "Charges from +2 to −2 were calculated, in a supercell of 48 atoms whose images lie 10.5 Å apart. There, at one mean-value k-point, away from Γ, VASP relaxed 16 defect structures with PBEsol, and then, with r²SCAN+rVV10, the best at each charge that the defect held. A relaxation stops, often at its first step in the second functional, once it is predicted to gain under 4 meV more in the first or 8 meV in the second, and that gain is counted. One that runs out of steps may have up to 50 meV left. The size correction (after Kumagai and Oba) uses a static permittivity of 18.2, from our DFT code's perturbation theory with r²SCAN. That functional gives this crystal a direct gap of only 0.33 eV, so the permittivity is a rough one, from a coarse k-mesh that avoids the points of high symmetry.", "An electron that might trap itself beside it wasn't sought. This Hg has no valence electron left to give once the defect's charge is 0, so at +2 the further holes are on the host's atoms. Only the nearest neighbours are listed, so longer bonds may be left out.", "The remaining notes are on the crystal's structure and ground state.", "The ground state's two gaps alone don't show whether spin–orbit coupling has inverted the bands."], "caution": "Some of these results are doubtful; see the notes after them.", "values": {"host_band_gap_eV": 1.04, "stable_charges": [2, 0], "further_charges_may_be_stable": true, "transition_levels": [{"charges": "+2/0", "above_valence_band_eV": 0.04, "below_conduction_band_eV": 1.0}]}, "structure": {"cell": {"a": 6.089}, "sites": [["Mg", "1a", 0, 0, 0], ["Hg", "3c", 0, 0.5, 0.5], ["Se", "4e", 0.2437, 0.2437, 0.2437]], "relaxed_in": "r²SCAN+rVV10", "starting_structure": "a calculated one, made by putting other elements into a structure from the Materials Project or the Crystallography Open Database and relaxing it with the learned potential PET-OMat"}, "ground_state": {"method": "r²SCAN+rVV10", "program": "our DFT code", "energy_above_hull_meV_per_atom": 37, "magnetic_order": "none"}, "notes_on_the_results": {"notes": ["VASP then ran DD-RSH-CAM on two of the defect's structures and on the perfect cell, with the atoms held. Those are the states that were stable in r²SCAN or might become so, and the hybrid hasn't tested any other charge. The valence-band top is the perfect cell's highest level, moved by r²SCAN's step from its k-point to the true top, and the gap of 1.0 eV is DD-RSH-CAM's by our DFT code. These values leave out spin–orbit coupling, which narrows the ground state's gap by 0.10 eV. DD-RSH-CAM's share of exact exchange falls from 100% at short range to 10% at long range, which is the inverse of the crystal's electronic permittivity, and is half way between at 0.4 Å.", "As the Fermi level rises through the gap, the defect's charge goes from +2 to 0. (+2/0) lies 0.04 eV above the valence-band top and 1.00 eV below the conduction-band bottom. It takes more than one electron at once, and there the charge +1 lies at most 0.04 eV higher (which is what a free hole adds to the charge of 0), so the size of any negative U isn't known. No negative state was found to be stable in the gap.", "Counting from the valence-band top, the study from r²SCAN+rVV10's energies, in HSE06's gap of 0.8 eV, has no level in the gap.", "At a charge of 0, it has 4 Se at 2.67 Å, where Mg had 4 Se at 2.57 Å. At a charge of +2, it has 4 Se at 2.51 to 3.04 Å, where Mg had 4 Se at 2.57 Å, and lies 1.1 Å off the site, and 2 Se atoms have moved 0.9 Å off their sites, and two Se have formed a bond of 2.41 Å.", "That near the valence-band top, and at so high a charge, (+2/0) may not lie in the gap at all, given the error of the correction for the cell's size.", "Another form of this crystal is 1 meV per atom lower, so this one may be unstable to a distortion that this supercell can't hold.", "The remaining notes are on the crystal's structure and ground state.", "In r²SCAN+rVV10, a gap as narrow as this crystal's is often half the real one, or less."], "on_the_method": {"known_error": "This sort of defect wasn't checked systematically, but donors' levels deeper than 0.1 eV were 0.4 eV from measured ones on average, and anion vacancies' 0.2 eV."}}, "run_times": {"this_property": ["Our DFT code, r²SCAN DFPT permittivity and Born charges with their ground state (8 atoms, 256 k-points, further k-points of its own for the field's response): 1.9 min on 4 vCPUs (Intel Xeon 6975P-C).", "Our DFT code, RPA@r²SCAN dielectric matrix at one q-point with its ground state (8 atoms, 4 k-points, 942 empty bands, 150 eV screening cutoff): 18 s on 16 vCPUs (AMD EPYC).", "Our DFT code, DD-RSH-CAM single point (8 atoms, 5×5×5 k-mesh): 56 s on 16 vCPUs (AMD EPYC).", "Our DFT code, DD-RSH-CAM's screened stand-in single point with band energies (8 atoms, 5×5×5 k-mesh, bands at 1 k-point): 71 s on 16 vCPUs (AMD EPYC).", "Our DFT code, r²SCAN single point, 2 runs (8 atoms): 5 s (54 k-points) and 7 s (256 k-points) on 4 vCPUs (AMD EPYC).", "Our DFT code, r²SCAN single point with band energies, 3 runs (8 atoms, 5×5×5 k-mesh): from 6 s (bands at 2 k-points) to 10 s (bands at 36 k-points) on 4 vCPUs (AMD EPYC), summing to 25 s.", "Our DFT code, HSE06 single point with band energies (8 atoms, 5×5×5 k-mesh, bands at 1 k-point): 47 s on 16 vCPUs (AMD EPYC).", "Our DFT code, r²SCAN single point with band energies (8 atoms, 5×5×5 k-mesh, bands at 4 k-points): 7 s on 4 vCPUs (AMD EPYC).", "Our DFT code, r²SCAN DFPT permittivity and Born charges with their ground state (8 atoms, 32 k-points): 3.6 min on 4 vCPUs (AMD EPYC).", "Our DFT code, r²SCAN DFPT Γ-point phonons with their ground state (8 atoms, 32 k-points): 11 min on 4 vCPUs (AMD EPYC).", "pydefect, finite-size charge corrections, 16 runs: 2 to 3 s each on 4 vCPUs, summing to 41 s.", "Its runs, timed or not, include those on the perfect crystal, and the semilocal search for the defect's structures."]}}